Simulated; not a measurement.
{"formula": "Cu2HgSnSeS3", "space_group": "Cm", "property": "point defect", "of": {"defect": "F on S's site", "site": ["S", "2a", 0.8892, 0, 0.7654]}, "method": {"name": "HSE06 supercell at one k-point, with the atoms held where r²SCAN left them after a search in PBEsol, and corrected for its size", "program": "VASP 6.6.1, with our DFT code for the band gap and the permittivities, and pydefect 0.10.1 for the correction", "known_error": "Twenty donors' levels were 0.13 eV from measured ones on average, but the eight deeper than 0.1 eV were 0.3 off and the worst 1.2; those tests had no host whose gap r²SCAN closes."}, "notes": ["Charges from +1 to −3 were calculated, in a supercell of 48 atoms whose images lie 10.5 Å apart. There, at one mean-value k-point, away from Γ, VASP relaxed 20 defect structures with PBEsol, and then, with r²SCAN, the best at each charge that the defect held. A relaxation stops, often at its first step in the second functional, once it is predicted to gain under 4 meV more in the first or 8 meV in the second, and that gain is counted. One that runs out of steps may have up to 50 meV left. The size correction (after Kumagai and Oba) uses a static permittivity of 14.2 to 17.0 by axis, from our DFT code's perturbation theory with r²SCAN. That functional gives this crystal next to no gap, so the permittivity is a rough one, from a coarse k-mesh that avoids the points of high symmetry. Of two sites it is on the one that is lowest at a charge of +1, by 0.03 eV in PBEsol. Its other charges were started only there, and on another site its levels may differ.", "A shallow level's depth isn't the hybrid's own, since the model takes its mass and permittivity from the study in r²SCAN.", "The remaining notes are on the crystal's structure and ground state.", "r²SCAN puts Cu's and Ag's filled d levels too high, so such a compound's gap is typically 0.6 to 1.1 eV too narrow, and can close."], "caution": "Some of these results are doubtful; see the notes after them.", "structure": {"cell": {"a": 7.993, "b": 7.996, "c": 6.811, "beta": 125.59}, "sites": [["Cu", "4b", 0, 0.2354, 0], ["Hg", "2a", 0.4927, 0, 0.4815], ["Sn", "2a", 0.9855, 0, 0.4834], ["Se", "2a", 0.3779, 0, 0.7762], ["S", "2a", 0.8892, 0, 0.7654], ["S", "4b", 0.351, 0.2607, 0.2053]], "relaxed_in": "r²SCAN", "starting_structure": "a calculated one from the Open Quantum Materials Database"}, "values": {"host_band_gap_eV": 0.62, "stable_charges": [1, 0], "transition_levels": [{"charges": "+1/0", "above_valence_band_eV": 0.62, "below_conduction_band_eV": 0.0, "kind": "shallow donor"}]}, "ground_state": {"method": "r²SCAN", "program": "our DFT code", "energy_above_hull_meV_per_atom": 26, "magnetic_order": "none"}, "notes_on_the_results": {"notes": ["VASP then ran HSE06 on two of the defect's structures and on the perfect cell, with the atoms held. Those are the states that were stable in r²SCAN or might become so, and the hybrid hasn't tested any other charge. The valence-band top is the perfect cell's highest level, moved by r²SCAN's step from its k-point to the true top, and the gap of 0.6 eV is HSE06's by our DFT code. Spin–orbit coupling is left out, and may narrow that gap by up to a few tenths of an eV.", "As the Fermi level rises through the gap, the defect's charge goes from +1 to 0. (+1/0) is shallow: no deeper state of its electron was found, and a hydrogen-like model with a calculated band mass of 0.1 free-electron masses binds it by under 0.01 eV. No negative state was found to be stable in the gap (though the crossing (+1/−1) lies only 0.10 eV inside the conduction band).", "Counting from the valence-band top, the study from r²SCAN's energies, in the same gap, has (+1/−1) at 0.57 eV.", "At a charge of +1, it has 1 Sn at 1.99 Å and 1 Hg at 2.64 Å, where S had 2 Cu at 2.29 Å, 1 Sn at 2.45 Å and 1 Hg at 2.58 Å (of which 2 Cu are now 3.48 to 3.54 Å away), and lies 0.8 Å off the site.", "With so narrow a gap in r²SCAN the bands are far from parabolic, so the band mass is rough, and so is a shallow level's depth. Only the nearest neighbours are listed, so longer bonds may be left out.", "In r²SCAN the crystal's bands meet or nearly do, so its step to the valence-band top is rough."]}, "run_times": {"this_property": ["Our DFT code, r²SCAN single point (8 atoms, 60 k-points): 6 s on 4 vCPUs (AMD EPYC).", "Our DFT code, HSE06 single point with band energies, 2 runs (8 atoms, 80 k-points): 1.7 min (bands at 5 k-points) and 2.6 min (bands at 2 k-points) on 16 vCPUs (Intel Xeon).", "Our DFT code, HSE06 single point (8 atoms, 80 k-points): 80 s on 16 vCPUs (Intel Xeon).", "Our DFT code, r²SCAN single point with band energies (8 atoms, 5×5×5 k-mesh, bands at 4 k-points): 12 s on 4 vCPUs (AMD EPYC).", "Our DFT code, r²SCAN DFPT permittivity and Born charges with their ground state (8 atoms, 48 k-points): 3.1 min on 16 vCPUs (Intel Xeon).", "Our DFT code, r²SCAN DFPT Γ-point phonons with their ground state (8 atoms, 48 k-points): 11 min on 16 vCPUs (Intel Xeon).", "pydefect, finite-size charge corrections, 26 runs: 2 to 4 s each on 4 vCPUs, summing to 59 s.", "Its runs, timed or not, include those on the perfect crystal, and the semilocal search for the defect's structures."]}}